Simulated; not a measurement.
{"formula": "Tl4VCl7", "space_group": "C2/m", "property": "band gap", "method": {"name": "HSE06, without phonons or spin–orbit coupling, but for the values that name the coupling", "program": "dft", "known_error": "In our tests on 44 magnetic insulators of 3d metals, HSE06 missed the measured gap, mostly an edge of absorption, by 0.7 eV on average, and was usually too wide."}, "notes": ["Whether the gap is direct is judged in the zone of the magnetic cell, which is twice as large as the crystal's primitive cell and folds its bands.", "HSE06 can hold up moments and open a false gap in a compound that is really a metal, as many with one d electron or a mixed valence are.", "That is with the moments along c, and is only an estimate, since a magnet's band edges may be other states in the two methods.", "The remaining notes are on the crystal's structure and ground state.", "r²SCAN+U+rVV10 can choose the wrong magnetic order, or give one to a crystal that really has none."], "structure": {"cell": {"a": 19.979, "b": 4.918, "c": 7.179, "beta": 104.04}, "sites": [["Tl", "4i", 0.3169, 0, 0.7627], ["Tl", "4i", 0.4212, 0, 0.3567], ["V", "2a", 0, 0, 0], ["Cl", "2b", 0, 0.5, 0], ["Cl", "4i", 0.061, 0, 0.3258], ["Cl", "4i", 0.1073, 0, 0.9138], ["Cl", "4i", 0.2752, 0, 0.3134]], "relaxed_in": "r²SCAN+U+rVV10 (U = 1 eV on V)", "starting_structure": "a calculated one from the Alexandria database"}, "values": {"band_gap_eV": 2.07, "gap_type": "direct", "least_direct_gap_eV": 2.07, "band_gap_with_spin_orbit_eV": 2.07, "sizes_of_the_largest_moments_within_atomic_spheres_μB": {"V": 1.75}}, "ground_state": {"method": "r²SCAN+U+rVV10", "program": "dft", "energy_above_hull_meV_per_atom": 40, "band_gap_eV": 1.14, "band_gap_with_spin_orbit_eV": 1.14, "magnetic_order": "antiferromagnetic"}, "notes_on_the_results": {"notes": ["Spin–orbit coupling doesn't change the gap in r²SCAN+U+rVV10 on this structure, and so is taken not to change HSE06's."]}, "run_times": {"this_property": ["HSE06 single point with band energies (24 atoms, 12 k-points, bands at 7 k-points, spin-polarised): 88 s on 32 vCPUs (Intel Xeon)."]}}